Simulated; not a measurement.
{"formula": "WMo3Se8", "space_group": "P-6m2", "property": "Seebeck coefficient against doping and temperature", "of": {"carriers": "electrons"}, "method": {"name": "Boltzmann equation at a constant relaxation time, on r²SCAN's bands with spin–orbit coupling and without rVV10", "program": "The DFT code and BoltzTraP2 26.3.1", "known_error": "In our tests on 18 doped crystals with gaps under 1 eV in r²SCAN, it missed 76 measured coefficients by 24 μV/K in the median, and nine in ten by under 100. Our checks add no k-points between the lines that a note describes, so a value can occasionally be off by several times what they show, above all where many bands cross near an edge, as in a supercell."}, "notes": ["Each mass is that of one parabolic band with as many electrons and the same conductivity or Seebeck coefficient. Those are of the electrons alone, and count the undoped crystal's own among them.", "The values without an axis are for grains of all orientations side by side.", "While one sign of carrier conducts, the coefficient depends on how the relaxation time changes with energy, and not on its length. The second set of values has scattering in proportion to the density of states, which in doped crystals missed measurements by more, nearly always falling short, and sometimes had the wrong sign.", "Doping only moves the Fermi level in the static crystal's bands, which is crude at 10²¹ per cm³. Phonon drag and polarons are left out, and whether the crystal can be so doped or so heated isn't calculated."], "caution": "Some of these results are doubtful; see the notes after them.", "values": {"net_doping_per_cm3": [1e+18, 1e+19, 1e+20, 1e+21], "seebeck_coefficient_microvolt_per_K": {"300 K": [-576, -379, -193, -80], "600 K": [-687, -490, -296, -134], "900 K": [-491, -545, -353, -170]}, "seebeck_coefficient_with_scattering_by_density_of_states_microvolt_per_K": {"300 K": [-507, -311, -135, -30], "600 K": [-610, -413, -221, -69], "900 K": [-99, -460, -278, -105]}, "seebeck_coefficient_by_axis_microvolt_per_K": {"a": {"300 K": [-590, -393, -207, -79], "600 K": [-696, -498, -304, -133], "900 K": [-466, -547, -355, -169]}, "c": {"300 K": [-537, -339, -148, null], "600 K": [-649, -452, -262, null], "900 K": [null, null, null, null]}}, "conductivity_over_relaxation_time_1e18_per_ohm_m_s": {"300 K": [0.039, 0.39, 3.7, 29], "600 K": [0.032, 0.32, 3.1, 27], "900 K": [0.04, 0.27, 2.7, 24]}, "conductivity_over_relaxation_time_by_axis_1e18_per_ohm_m_s": {"a": {"300 K": [0.043, 0.43, 4.3, 39], "600 K": [0.039, 0.39, 3.9, 35], "900 K": [0.052, 0.34, 3.4, 31]}, "c": {"300 K": [0.031, 0.31, 2.6, null], "600 K": [0.018, 0.18, 1.6, null], "900 K": [null, null, null, null]}}, "undoped_seebeck_coefficient_microvolt_per_K": {"600 K": -140, "900 K": -62}, "undoped_seebeck_coefficient_with_scattering_by_density_of_states_microvolt_per_K": {"600 K": 400, "900 K": 339}, "undoped_seebeck_coefficient_by_axis_microvolt_per_K": {"a": {"600 K": -57, "900 K": -16}, "c": {"600 K": -768, "900 K": null}}, "undoped_conductivity_over_relaxation_time_1e18_per_ohm_m_s": {"600 K": 0.00073, "900 K": 0.03}, "undoped_conductivity_over_relaxation_time_by_axis_1e18_per_ohm_m_s": {"a": {"600 K": 0.00097, "900 K": 0.04}, "c": {"600 K": 0.00025, "900 K": null}}, "undoped_carriers_of_each_sign_per_cm3": {"600 K": 1.2e+16, "900 K": 5.5e+17}, "fermi_level_above_the_conduction_band_bottom_eV": {"300 K": [-0.11, -0.04, 0.02, 0.15], "600 K": [-0.28, -0.16, -0.03, 0.13], "900 K": [-0.46, -0.3, -0.12, 0.09]}, "conductivity_mass_in_electron_masses": {"300 K": [0.72, 0.72, 0.76, 0.96], "600 K": [0.87, 0.88, 0.9, 1.0], "900 K": [1.0, 1.0, 1.0, 1.2]}, "seebeck_mass_in_electron_masses": {"300 K": [1.9, 1.9, 2.0, 2.8], "600 K": [2.2, 2.3, 2.3, 2.6], "900 K": [2.4, 2.4, 2.4, 2.5]}, "highest_power_factor_over_relaxation_time_1e10_W_per_m_K2_s": {"300 K": 19, "600 K": 49, "900 K": 70}, "doping_at_that_power_factor_per_cm3": {"300 K": 1e+21, "600 K": 1e+21, "900 K": 1e+21}, "seebeck_coefficient_at_that_power_factor_microvolt_per_K": {"300 K": -80, "600 K": -136, "900 K": -170}, "with_a_coefficient_of_at_least_100_microvolt_per_K": {"highest_power_factor_over_relaxation_time_1e10_W_per_m_K2_s": {"300 K": 16}, "doping_at_that_power_factor_per_cm3": {"300 K": 5e+20}, "seebeck_coefficient_at_that_power_factor_microvolt_per_K": {"300 K": -101}}, "gap_of_these_bands_eV": 0.96}, "structure": {"cell": {"a": 3.304, "c": 26.212}, "sites": [["W", "1a", 0, 0, 0], ["Mo", "1b", 0, 0, 0.5], ["Mo", "2h", "1/3", "2/3", 0.2502], ["Se", "2g", 0, 0, 0.187], ["Se", "2g", 0, 0, 0.3135], ["Se", "2h", "1/3", "2/3", 0.0635], ["Se", "2h", "1/3", "2/3", 0.4368]], "relaxed_in": "r²SCAN+rVV10", "starting_structure": "a calculated one from the Alexandria database"}, "ground_state": {"method": "r²SCAN+rVV10", "program": "dft", "energy_above_hull_meV_per_atom": 0, "magnetic_order": "none"}, "notes_on_the_results": {"notes": ["The undoped crystal's own electrons and holes change the coefficient by 10 μV/K or more up to 10¹⁸ per cm³ at 900 K, and the second set's often at heavier doping and lower temperature too. Those values hang on the gap, and on giving electrons and holes the same relaxation time. r²SCAN usually makes a gap too narrow.", "The bands have a gap of 0.96 eV, against a gap of 1.00 eV without spin–orbit coupling.", "The sums count the calculated bands' states within 1.2 eV of the band edges, with BoltzTraP2's limit on the Fermi function's argument (fd._FD_XMAX) set to 60. For the second set, our script finds the mean squared velocity at each energy in bins of 0.005 meV, on up to eight randomly shifted k-meshes.", "BoltzTraP2 interpolated the bands from 207 k-points that symmetry leaves distinct, and misses further points near the edges by about 1 meV. The crystal's lattice planes lie up to 26.2 Å apart, so each k-point near a band edge was put on a line of 16 across the zone, at right angles to those planes. As a check, the sums were repeated with lines of half as many, and with a Fourier series that is smoother from one line to the next, each time with other random shifts. That changes the given tables of Seebeck coefficients and conductivities by 4% or less, with a coefficient's size taken as at least 86 μV/K and at most 500. Any that it changes by over 5%, or doesn't give, is null, as is an axis's coefficient wherever its conductivity is. So is any mass or power factor that rests on one, or itself changes by over 10%, or whose best doping isn't settled.", "The undoped values hang on the gap, and the coefficient above all on the assumption that electrons and holes have the same relaxation time. At 600 and 900 K the two sets disagree even in its sign, so the bands alone don't settle it. At 600 K they hold only for a perfect crystal, since a real one's defects can outnumber so few carriers. At 300 K so few carriers cross the gap that they aren't given.", "The highest power factor is sought among the dopings of 10¹⁷ to 10²¹ per cm³ that give the coefficient the carriers' own sign, and leave the Fermi level within 0.5 eV of the gap. At 300 and 900 K it is still rising at one of those limits. At 300 K its coefficient is under 100 μV/K in size, so the carriers' own conduction of heat would leave a poor thermoelectric.", "The remaining notes are on the crystal's structure and ground state.", "The crystal's relaxation began in space group P3m1 with 12 atoms in the primitive cell, and ended within 0.03 Å of the higher symmetry of space group P-6m2.", "At its size, the gap in r²SCAN+rVV10 is typically 20 to 40% too narrow, by our tests, and can be under half the real one."]}, "run_times": {"this_property": ["r²SCAN single point, 2 runs (12 atoms): 11 s (49 k-points) and 19 s (242 k-points) on 4 vCPUs (AMD EPYC).", "r²SCAN single point with band energies, 2 runs (12 atoms, 49 k-points): 16 s (bands at 18 k-points) and 25 s (bands at 47 k-points) on 4 vCPUs (AMD EPYC).", "r²SCAN+SOC single point with band energies, 3 runs (12 atoms, 49 k-points): from 34 s (bands at 32 k-points) to 96 s (bands at 157 k-points) on 16 vCPUs, summing to 3.0 min.", "BoltzTraP2, band interpolation and Boltzmann transport, 3 runs (12 atoms, 26 bands): from 73 s (115 irreducible k-points) to 3.4 min (207 irreducible k-points) on 4 vCPUs (AMD EPYC), summing to 7.2 min.", "Together these used 82 vCPU-minutes."]}}